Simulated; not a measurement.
{"formula": "Dy3CuGeSe7", "space_group": "P6_3", "property": "point defect", "of": {"defect": "Dy on Cu's site"}, "method": {"name": "r²SCAN supercell at one k-point, searched from several starting structures in PBEsol, corrected for its size, and set against HSE06's band edges, with the 4f electrons of Dy held in the core, as many as Dy³⁺ has", "program": "VASP 6.6.1, with our DFT code for the band edges and the permittivity, and pydefect 0.10.1 for the correction", "known_error": "This sort of defect wasn't checked systematically, but donors' levels deeper than 0.1 eV were 0.4 eV from measured ones on average, and anion vacancies' 0.6 eV; any level at which the 4f shell of Dy gains or loses an electron is missing, and so is any charge that needs one; formation energies were 0.5 eV off for Schottky and Frenkel pairs, nearly all in halides, and a like calculation of neutral oxygen vacancies was 0.8 eV off."}, "notes": ["Charges from +2 to 0 were calculated, in a supercell of 48 atoms whose images lie 10.2 Å apart. There, at one mean-value k-point, away from Γ, VASP relaxed ten defect structures with PBEsol, and then, with r²SCAN, the best at each charge that the defect held. A relaxation stops, often at its first step in the second functional, once it is predicted to gain under 4 meV more in the first or 8 meV in the second, and that gain is counted. One that runs out of steps may have up to 50 meV left. The size correction (after Kumagai and Oba) uses a static permittivity of 16.3 to 16.6 by axis.", "Aligned by the mean electrostatic potential, HSE06's valence-band top lies 0.38 eV below r²SCAN's, and its conduction-band bottom 0.18 eV above r²SCAN's, whose gap is 1.48 eV with the supercell's settings. The 4f electrons of Dy are held in the core, so any band edge, level or trapping that they would bring is left out. Unless it is said below, a deep level stays put while those edges move, so its depth changes by that edge's shift.", "Only the nearest neighbours are listed, so longer bonds may be left out.", "The remaining notes are on the crystal's structure and ground state.", "Dy is calculated as trivalent, with its 4f electrons held in the core, so their moment and levels are left out. Its PAW file is pslibrary's, regenerated with an added f projector that was set by agreement with VASP.", "r²SCAN puts Cu's and Ag's filled d levels too high, so such a compound's gap is typically 0.6 to 1.1 eV too narrow, and can close."], "caution": "Some of these results are doubtful; see the notes after them.", "structure": {"cell": {"a": 10.234, "c": 6.168}, "sites": [["Dy", "6c", 0.1411, 0.3574, 0], ["Cu", "2a", 0, 0, 0.4271], ["Ge", "2b", "1/3", "2/3", 0.5832], ["Se", "2b", "1/3", "2/3", 0.2031], ["Se", "6c", 0.0931, 0.5719, 0.746], ["Se", "6c", 0.107, 0.262, 0.4485]], "relaxed_in": "r²SCAN", "starting_structure": "a measured one from the Crystallography Open Database"}, "values": {"host_band_gap_eV": 2.04, "stable_charges": [2, 0], "further_charges_may_be_stable": true, "transition_levels": [{"charges": "+2/0", "above_valence_band_eV": 1.84, "below_conduction_band_eV": 0.19}], "formation_energy_with_fermi_level_at_valence_band_top_eV": {"+2": -0.14, "0": 3.55}, "formation_energy_with_fermi_level_in_mid_gap_eV": 1.9, "growth_for_these_energies": {"favours_the_defect": "most", "chemical_potentials_from_elements_at_0_K_eV": {"Dy": -4.79, "Cu": -0.2}, "in_equilibrium_with": ["the phases into which the crystal would decompose, in its place", "elemental Ge", "solid Dy₂Se₃ (structure by analogy)", "solid GeSe₂ from the Materials Project", "solid Cu₅Ge₂Se₇ (structure by analogy)"]}}, "ground_state": {"method": "r²SCAN", "program": "our DFT code", "energy_above_hull_meV_per_atom": 7, "magnetic_order_without_4f_moments": "none"}, "notes_on_the_results": {"notes": ["The level (+2/0) takes more than one electron at once, but there the charge +1 lies 0.10 eV higher by a hydrogen-like estimate, so near that a negative U isn't shown. At a charge of 0 the electron has a wide orbital made of the band's own states, so that electron's energy is counted from the conduction-band bottom, and moves with it from r²SCAN to HSE06.", "At a charge of +2, it has 6 Se at 2.72 to 2.89 Å and 1 Cu at 2.80 Å, where Cu had 3 Se at 2.34 Å, and lies 1.2 Å off the site, and one Cu atom has moved 0.9 Å away from the defect's site. At a charge of 0, it has 6 Se at 2.72 to 2.88 Å and 1 Cu at 2.80 Å, where Cu had 3 Se at 2.34 Å, and lies 1.2 Å off the site, and one Cu atom has moved 1.0 Å away from the defect's site.", "These energies put the crystal 7 meV per atom above its competing phases of other formulas, which is within the functional's error, so it is taken as level with them, which narrows the chemical potentials' range or fixes them.", "No run was made at a negative charge, since the search stops where PBEsol shows no level of the defect's own for more electrons, so such a state isn't ruled out.", "With the Fermi level less than 0.07 eV above the valence-band top its energy is below zero, so it would form until it had pushed the Fermi level back."]}, "run_times": {"this_property": ["Our DFT code, r²SCAN single point (24 atoms, 36 k-points): 47 s on 4 vCPUs (AMD EPYC).", "Our DFT code, HSE06 single point with band energies (24 atoms, 45 k-points, bands at 2 k-points): 5.0 min on 32 vCPUs (AMD EPYC).", "Our DFT code, r²SCAN single point with band energies (24 atoms, 45 k-points, bands at 4 k-points): 56 s on 4 vCPUs (AMD EPYC).", "Our DFT code, r²SCAN DFPT Γ-point phonons, permittivity and Born charges with their ground state (24 atoms, 45 k-points, 288-point k-mesh for the field's response in a reduced basis): 59 min on 16 vCPUs (AMD EPYC).", "pydefect, finite-size charge corrections, 6 runs: 2 s each on 4 vCPUs (AMD EPYC), summing to 12 s.", "Its runs, timed or not, include those on the perfect crystal, and any on an element, but not those behind its hull of competing phases."]}}